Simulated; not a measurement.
{"formula": "Ba3Pb(SO4)4", "space_group": "Pm", "property": "band gap under pressure", "method": {"name": "r²SCAN, from cells of slightly less and more volume with the shape and atoms relaxed, at 0 K", "program": "dft", "known_error": "In our tests of r²SCAN on nine mostly stiff crystals without moments, the gap's dE/d ln V was on average 1.0 eV from the measured one and its dE/dP 7 meV per GPa, though a soft crystal's error per GPa can be many times that."}, "notes": ["The slopes leave out spin–orbit coupling, which can change them.", "The remaining notes are on the crystal's structure and ground state.", "The gap in r²SCAN is typically 20 to 30% too narrow, by our tests.", "With spin–orbit coupling a gap in r²SCAN is usually too narrow, so it needn't be nearer the real one than the gap without."], "structure": {"cell": {"a": 7.12, "b": 5.447, "c": 8.781, "beta": 90.29}, "sites": [["Ba", "1a", 0, 0, 0], ["Ba", "1a", 0.1798, 0, 0.4975], ["Ba", "1b", 0.4993, 0.5, 0.8649], ["Pb", "1b", 0.6783, 0.5, 0.3672], ["S", "1a", 0.5274, 0, 0.1206], ["S", "1a", 0.6541, 0, 0.6073], ["S", "1b", 0.0288, 0.5, 0.744], ["S", "1b", 0.1503, 0.5, 0.2449], ["O", "1a", 0.4, 0, 0.9864], ["O", "1a", 0.4244, 0, 0.2638], ["O", "1a", 0.7437, 0, 0.7582], ["O", "1a", 0.7905, 0, 0.4813], ["O", "1b", 0.2313, 0.5, 0.0912], ["O", "1b", 0.2968, 0.5, 0.3656], ["O", "1b", 0.8879, 0.5, 0.8672], ["O", "1b", 0.9429, 0.5, 0.5916], ["O", "2c", 0.0285, 0.2799, 0.264], ["O", "2c", 0.1511, 0.2794, 0.762], ["O", "2c", 0.5321, 0.2224, 0.5917], ["O", "2c", 0.6504, 0.2221, 0.1115]], "relaxed_in": "r²SCAN", "starting_structure": "a calculated one from the Materials Project"}, "values": {"gap_slope_with_pressure_meV_per_GPa": 115, "gap_slope_with_log_volume_eV": -6.78, "least_direct_gap_slope_with_log_volume_eV": -6.58, "hydrostatic_bulk_modulus_GPa": 59.2}, "ground_state": {"method": "r²SCAN", "program": "dft", "energy_above_hull_meV_per_atom": 3, "band_gap_eV": 5.57, "band_gap_with_spin_orbit_eV": 4.59, "magnetic_order": "none"}, "notes_on_the_results": {"notes": ["With 2% less and more volume (steps of 0.02 in ln V), and the shape and atoms relaxed, the pressure changes by +1.26 and −1.10 GPa, which is a bulk modulus of 59.2 GPa. Each 1% of volume changes a by 0.35%, b by 0.39% and c by 0.26%, and the angles too.", "The r²SCAN gap changes by +135 meV when squeezed and by −136 meV when stretched, so dE/d ln V is −6.78 eV and dE/dP is 114.5 meV per GPa.", "The least direct gap changes by +130 meV when squeezed and by −133 meV when stretched, so its dE/d ln V is −6.58 eV and its dE/dP is 111.2 meV per GPa."]}, "run_times": {"this_property": ["r²SCAN relaxation in a fixed cell, 7 runs (24 atoms, 120 k-points): from 36 s (2 steps) to 3.1 min (6 steps) on 16 vCPUs (Intel Xeon), summing to 9.4 min.", "r²SCAN single point with band energies, 3 runs (24 atoms, 32 k-points): from 11 s (bands at 53 k-points) to 26 s (bands at 52 k-points) on 16 vCPUs, summing to 49 s.", "Together these used 2.7 vCPU-hours."]}}